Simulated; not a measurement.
{"material": "amorphous SiO₂/largely crystalline HfO₂ with an oxide layer of 50% Ce and 50% W", "family": "dipole layers between amorphous silica and largely crystalline hafnia", "design": {"dopant": "Ce", "codopant": "W", "share": 50}, "added_cations_1e14_per_cm2": {"Ce": 3.63, "W": 3.63}, "method": "Learned potentials made this structure. NEP89 quenched the two films, and PET-MAD relaxed them, and then, with every mass set to 25 u, melted the middle of the stack at 5000 K, held it at 3200 K for 4.5 ps, cooled it to 1400 K in 9 ps and then to 100 K, and relaxed it. r²SCAN at 500 eV (PAW, Γ point, dipole correction) then relaxed it for up to 12 steps, towards 0.12 eV/Å. Atoms tagged 0 stayed where the potentials put them, and those tagged 2 moved as one body. The undoped stacks' and crystalline oxides' values were calculated beforehand in the DFT code, with the same PAW files. A threshold shift is the vacuum step of a blank, which is the same stack with a layer of HfO₂, less this stack's.", "check_against_measurements": "This method missed its check: for six elements, differences between mean shifts were 0.32 V off, where 0.25 was allowed and predicting no change gives 0.44. That supports a large change's direction, and not its size. The other quantities are unchecked. No measured shift was compared for Ce. No measured shift was compared for W.", "limits": "There is no silicon channel, gate metal or fixed charge, and the layer was put at the interface by hand. The potentials have no explicit long-range electrostatics. PET-MAD's energies favour large dipoles more than r²SCAN's do, so it probably exaggerates differences between layers. The slab's free faces can set its gap. The melt's height is fixed by an assumed volume for each oxide, which the added thickness mostly repeats.", "note": "This is one small glass. Its step scatters from glass to glass by 0.6 to 1.2 V, depending on the layer, so only the mean of many is a prediction. A state's shares are as the DFT code divides it among the atoms, and another division would give other shares.", "zero_of_the_shifts": "The blank only adds HfO₂ to HfO₂, which should shift nothing, yet its vacuum step lies 0.26 ± 0.05 V from that of the stack with no layer, for an unknown cause. So the zero of these shifts is unsure by about that much, and those from the blank were mostly more negative than the measured ones.", "threshold_shift_of_all_cells_V": {"mean": -0.465, "standard_error": 0.059, "cells": 124, "mean_from_the_stack_with_no_layer": -0.196}, "r2SCAN": {"vacuum_step_hafnia_less_silica_eV": -1.516, "slab_gap_eV": 1.203, "highest_filled_state_shares": {"O": 0.81, "Si": 0.03, "Hf": 0.0, "W": 0.0, "Ce": 0.16}, "lowest_empty_state_shares": {"O": 0.04, "Si": 0.0, "Hf": 0.0, "W": 0.0, "Ce": 0.96}, "threshold_shift_V": 0.221, "largest_force_left_eV_per_angstrom": 0.115, "dopants": {"Ce": {"effective_coordination_number": 4.29, "oxygen_bond_angstrom": 2.178, "share_of_its_oxygens_on_Si": 0.4, "share_of_its_oxygens_on_Hf": 0.3}, "W": {"effective_coordination_number": 4.06, "oxygen_bond_angstrom": 1.803, "share_of_its_oxygens_on_Si": 0.06, "share_of_its_oxygens_on_Hf": 0.38}}, "Si_O_Si_bridges": 44, "oxygens_on_one_Si": 9, "O_O_bonds": 0}, "structure_from_the_learned_potentials": {"cell_angstrom": [10.5, 10.5, 30.0], "elements": "O O Si O O O O Si O O O Si O O O Si O Si Si O O O O O O O Si O Si Si O O O Si O O Si O Si O Si O O O O Si O O Si O Si O O O O Si O O Si O O Si Si O O Si Si O Si Si O O O O Hf O O O O O O O O O Hf Hf O Hf Hf O O Hf O Hf O O O Hf O Hf Hf O O O O O O Hf Hf O O O Hf Hf O O Hf O Hf O O Hf O O O Hf O O O O Hf Hf O Hf O O O Hf O O O O Hf Hf O O O O O O O W Ce Ce O O O O O O O W O O W W Ce O O O O Ce", "tags": "1000100110000110010010110010011010101111100110011111001110000100111100112212111222122212111221121121212122212211121212112222122111122211211121211111111111111111111111111111", "positions_angstrom": [[6.367, 9.237, 9.965], [10.329, 9.98, 5.391], [3.38, 1.358, 6.094], [6.757, 5.049, 8.288], [0.671, 9.184, 9.899], [6.169, 8.656, 5.591], [4.841, 9.188, 7.773], [3.395, 10.206, 12.921], [4.688, 7.367, 18.842], [3.032, 5.545, 5.166], [8.821, 7.913, 5.467], [7.364, 7.682, 6.134], [7.902, 3.769, 6.319], [8.546, 7.776, 10.215], [3.059, 2.393, 10.491], [0.332, 0.782, 6.21], [10.494, 8.426, 7.499], [4.075, 2.172, 9.192], [10.331, 9.633, 8.589], [9.469, 2.91, 8.315], [8.936, 5.283, 9.659], [4.723, 3.605, 8.915], [6.401, 6.456, 10.084], [5.127, 1.068, 9.824], [10.488, 4.592, 6.611], [1.016, 7.548, 5.2], [9.858, 3.971, 9.509], [3.54, 8.05, 5.828], [9.413, 3.357, 6.755], [2.311, 9.035, 15.593], [6.238, 3.97, 13.499], [0.295, 0.471, 7.813], [3.627, 3.829, 12.813], [10.304, 8.426, 5.869], [1.654, 7.463, 15.562], [1.853, 0.997, 5.774], [0.746, 9.841, 11.396], [3.392, 9.537, 14.443], [2.823, 2.637, 12.105], [6.271, 4.111, 10.857], [10.492, 2.183, 11.895], [9.912, 2.078, 5.887], [6.963, 6.157, 5.831], [4.915, 7.926, 15.865], [0.83, 4.582, 9.083], [3.625, 4.202, 5.932], [1.872, 6.428, 7.332], [2.151, 9.494, 12.153], [7.714, 8.69, 9.16], [4.88, 10.079, 12.19], [5.641, 4.834, 9.522], [3.766, 9.276, 10.137], [3.558, 1.579, 7.701], [3.666, 2.724, 5.243], [5.2, 5.894, 12.608], [5.081, 10.138, 10.55], [3.138, 1.288, 12.966], [4.324, 0.111, 5.627], [2.386, 6.914, 5.848], [5.187, 4.408, 6.3], [7.48, 7.823, 7.734], [7.994, 6.287, 10.496], [4.714, 9.126, 6.172], [2.556, 3.998, 7.156], [0.602, 0.92, 11.067], [6.523, 4.963, 12.232], [4.722, 4.669, 13.647], [1.279, 3.015, 12.403], [6.7, 4.818, 6.677], [1.29, 4.928, 7.567], [7.921, 5.785, 12.049], [8.737, 9.897, 8.865], [6.429, 5.804, 24.77], [1.179, 8.558, 23.009], [2.864, 3.549, 19.409], [1.171, 5.83, 22.818], [1.184, 4.743, 19.254], [4.169, 5.71, 9.564], [2.468, 1.436, 16.369], [4.683, 8.56, 22.997], [4.682, 0.585, 22.812], [6.43, 0.554, 24.765], [8.24, 10.023, 19.312], [2.927, 5.805, 24.764], [9.932, 9.678, 23.307], [8.178, 1.841, 24.402], [2.954, 4.726, 21.134], [8.178, 7.09, 24.399], [1.191, 0.875, 20.705], [6.299, 1.948, 20.843], [2.968, 2.002, 20.774], [4.679, 1.842, 24.396], [4.678, 3.308, 23.007], [4.646, 0.776, 20.641], [6.469, 4.679, 21.134], [9.929, 8.242, 24.834], [0.874, 9.806, 15.315], [8.182, 0.889, 20.736], [6.427, 8.245, 24.821], [4.686, 6.126, 20.688], [4.679, 7.095, 24.391], [6.436, 9.945, 21.155], [6.427, 2.995, 24.831], [4.72, 9.873, 19.222], [1.175, 3.306, 23.006], [9.926, 5.801, 24.77], [8.185, 8.555, 23.009], [9.901, 8.668, 19.57], [9.924, 4.424, 23.299], [9.926, 2.993, 24.827], [2.725, 9.201, 17.147], [9.885, 4.714, 21.143], [8.182, 6.11, 20.715], [2.926, 4.426, 23.299], [9.771, 6.08, 16.75], [2.932, 8.244, 24.82], [2.942, 8.702, 19.231], [9.932, 0.552, 24.778], [9.923, 3.478, 19.475], [3.0, 7.263, 20.789], [2.927, 2.994, 24.826], [2.932, 9.677, 23.295], [8.185, 0.579, 22.821], [4.68, 5.83, 22.814], [9.955, 7.22, 21.019], [1.177, 1.841, 24.398], [2.934, 0.553, 24.763], [9.296, 7.957, 14.789], [8.165, 4.807, 19.162], [6.379, 7.239, 20.89], [6.484, 3.428, 19.443], [6.429, 4.426, 23.301], [8.176, 3.301, 23.007], [1.176, 7.092, 24.398], [9.985, 9.959, 21.189], [9.989, 1.988, 20.941], [8.177, 5.829, 22.817], [1.209, 6.161, 20.692], [4.729, 4.726, 19.216], [2.873, 9.938, 21.041], [1.175, 0.583, 22.817], [6.866, 9.05, 17.371], [6.436, 9.677, 23.296], [6.527, 8.732, 19.462], [9.98, 8.832, 17.387], [1.062, 10.12, 19.115], [5.001, 0.429, 16.59], [8.222, 7.523, 19.231], [8.187, 2.292, 19.264], [9.59, 3.521, 17.413], [8.336, 4.265, 15.12], [8.202, 4.585, 16.77], [5.038, 5.807, 16.968], [9.166, 10.315, 14.098], [9.538, 1.62, 13.064], [4.658, 2.13, 18.752], [6.896, 9.792, 14.622], [1.157, 7.565, 19.143], [9.354, 0.872, 15.975], [10.057, 9.409, 12.398], [7.102, 6.161, 16.801], [4.04, 2.161, 16.768], [1.139, 2.23, 18.979], [4.716, 2.698, 15.299], [5.843, 9.434, 16.008], [10.355, 7.615, 16.117], [0.464, 0.723, 17.141], [9.722, 3.163, 10.878], [4.316, 5.264, 15.086], [6.598, 3.719, 17.314], [3.322, 3.787, 17.353], [4.426, 7.619, 9.138]]}, "structure_after_r2SCAN": {"cell_angstrom": [10.5, 10.5, 30.0], "elements": "O O Si O O O O Si O O O Si O O O Si O Si Si O O O O O O O Si O Si Si O O O Si O O Si O Si O Si O O O O Si O O Si O Si O O O O Si O O Si O O Si Si O O Si Si O Si Si O O O O Hf O O O O O O O O O Hf Hf O Hf Hf O O Hf O Hf O O O Hf O Hf Hf O O O O O O Hf Hf O O O Hf Hf O O Hf O Hf O O Hf O O O Hf O O O O Hf Hf O Hf O O O Hf O O O O Hf Hf O O O O O O O W Ce Ce O O O O O O O W O O W W Ce O O O O Ce", "tags": "1000100110000110010010110010011010101111100110011111001110000100111100112212111222122212111221121121212122212211121212112222122111122211211121211111111111111111111111111111", "positions_angstrom": [[6.403, 9.239, 9.95], [10.329, 9.98, 5.391], [3.38, 1.358, 6.094], [6.757, 5.049, 8.288], [0.7, 9.223, 9.885], [6.169, 8.656, 5.591], [4.841, 9.188, 7.773], [3.465, 10.274, 12.869], [4.982, 7.354, 18.652], [3.032, 5.545, 5.166], [8.821, 7.913, 5.467], [7.364, 7.682, 6.134], [7.902, 3.769, 6.319], [8.586, 7.791, 10.184], [3.112, 2.355, 10.482], [0.332, 0.782, 6.21], [10.494, 8.426, 7.499], [4.102, 2.16, 9.166], [10.331, 9.633, 8.589], [9.469, 2.91, 8.315], [8.951, 5.296, 9.605], [4.723, 3.605, 8.915], [6.442, 6.457, 10.078], [5.178, 1.056, 9.738], [10.488, 4.592, 6.611], [1.016, 7.548, 5.2], [9.866, 3.978, 9.496], [3.54, 8.05, 5.828], [9.413, 3.357, 6.755], [2.453, 9.151, 15.523], [6.334, 4.018, 13.489], [0.295, 0.471, 7.813], [3.73, 3.848, 12.758], [10.304, 8.426, 5.869], [1.775, 7.604, 15.353], [1.853, 0.997, 5.774], [0.816, 9.904, 11.358], [3.552, 9.585, 14.37], [2.885, 2.672, 12.074], [6.321, 4.105, 10.854], [10.569, 2.252, 11.876], [9.912, 2.078, 5.887], [6.963, 6.157, 5.831], [5.195, 7.839, 15.686], [0.845, 4.577, 9.084], [3.625, 4.202, 5.932], [1.872, 6.428, 7.332], [2.212, 9.564, 12.119], [7.731, 8.698, 9.141], [4.926, 10.18, 12.116], [5.658, 4.822, 9.533], [3.822, 9.233, 10.122], [3.558, 1.579, 7.701], [3.666, 2.724, 5.243], [5.289, 5.926, 12.581], [5.114, 10.139, 10.483], [3.146, 1.342, 12.98], [4.324, 0.111, 5.627], [2.386, 6.914, 5.848], [5.187, 4.408, 6.3], [7.48, 7.823, 7.734], [8.038, 6.305, 10.46], [4.714, 9.126, 6.172], [2.556, 3.998, 7.156], [0.658, 0.983, 11.045], [6.608, 4.99, 12.204], [4.807, 4.695, 13.594], [1.351, 3.112, 12.339], [6.7, 4.818, 6.677], [1.29, 4.928, 7.567], [8.003, 5.801, 12.016], [8.743, 9.913, 8.854], [6.782, 5.877, 24.621], [1.532, 8.631, 22.86], [3.199, 3.589, 19.308], [1.523, 5.903, 22.669], [1.531, 4.817, 19.134], [4.2, 5.696, 9.632], [2.677, 1.447, 16.363], [5.036, 8.633, 22.849], [5.034, 0.658, 22.664], [6.782, 0.627, 24.616], [8.583, 10.069, 19.139], [3.279, 5.878, 24.615], [10.284, 9.751, 23.158], [8.53, 1.914, 24.253], [3.318, 4.788, 20.991], [8.53, 7.162, 24.251], [1.524, 0.915, 20.54], [6.636, 1.994, 20.705], [3.313, 2.05, 20.658], [5.032, 1.915, 24.247], [5.03, 3.381, 22.858], [4.985, 0.814, 20.49], [6.837, 4.737, 20.98], [10.281, 8.315, 24.685], [1.081, 10.033, 15.29], [8.531, 0.919, 20.597], [6.779, 8.318, 24.672], [5.04, 6.162, 20.534], [5.031, 7.168, 24.242], [6.804, 10.004, 21.0], [6.779, 3.068, 24.682], [5.085, 9.882, 19.09], [1.527, 3.378, 22.858], [10.279, 5.874, 24.621], [8.538, 8.628, 22.86], [10.246, 8.715, 19.421], [10.277, 4.497, 23.151], [10.278, 3.066, 24.678], [3.034, 9.132, 17.024], [10.221, 4.781, 21.005], [8.528, 6.152, 20.552], [3.278, 4.499, 23.151], [10.05, 5.938, 16.533], [3.285, 8.317, 24.672], [3.325, 8.703, 19.058], [10.285, 0.625, 24.63], [10.274, 3.535, 19.375], [3.37, 7.313, 20.658], [3.279, 3.067, 24.678], [3.284, 9.75, 23.147], [8.537, 0.652, 22.673], [5.033, 5.902, 22.665], [10.294, 7.275, 20.871], [1.53, 1.914, 24.25], [3.286, 0.626, 24.614], [9.415, 7.999, 14.69], [8.527, 4.829, 18.983], [6.711, 7.295, 20.712], [6.837, 3.451, 19.314], [6.782, 4.499, 23.152], [8.528, 3.374, 22.858], [1.528, 7.164, 24.249], [10.321, 10.014, 21.044], [10.338, 2.05, 20.817], [8.529, 5.902, 22.669], [1.562, 6.239, 20.563], [5.101, 4.741, 19.068], [3.179, 9.995, 20.834], [1.527, 0.656, 22.669], [7.135, 9.018, 17.185], [6.788, 9.75, 23.147], [6.9, 8.787, 19.304], [10.241, 8.727, 17.249], [1.231, 10.25, 18.889], [5.205, 0.381, 16.475], [8.566, 7.553, 19.077], [8.551, 2.322, 19.149], [9.964, 3.399, 17.268], [8.641, 4.047, 14.968], [8.545, 4.456, 16.6], [5.346, 5.795, 16.821], [9.287, 10.355, 14.056], [9.683, 1.693, 13.099], [4.98, 2.126, 18.637], [7.042, 9.778, 14.462], [1.517, 7.65, 19.041], [9.365, 0.835, 15.985], [10.122, 9.456, 12.353], [7.407, 6.028, 16.56], [4.288, 2.132, 16.693], [1.485, 2.318, 18.882], [4.938, 2.669, 15.217], [6.038, 9.39, 15.869], [10.512, 7.549, 15.959], [0.553, 0.976, 17.04], [9.733, 3.196, 10.882], [4.391, 5.252, 15.041], [6.979, 3.602, 17.189], [3.638, 3.79, 17.257], [4.468, 7.578, 9.1]]}, "run_times": ["melt and quench of 2 cells with the learned potential PET-MAD, 64 runs (172 atoms): 3,196 to 5,453 s each on 4 vCPUs (AMD EPYC).", "r²SCAN relaxation, 128 runs (172 atoms): 432 to 8,788 s each on 16 vCPUs (AMD EPYC, Intel Xeon).", "HSE06 single point, 4 runs (172 atoms): 599 to 1,943 s each on 16 vCPUs (AMD EPYC, Intel Xeon)."]}